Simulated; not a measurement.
{"formula": "Tl2TiS4", "space_group": "Pbca", "property": "electric field gradients and quadrupole couplings", "method": {"name": "r²SCAN+rVV10", "program": "dft", "known_error": "In our tests on 74 crystals, 83 quadrupole couplings of various elements lay typically 10% from the measured ones, and within 25% four times in five, though small ones can be far off."}, "notes": ["The gradients are for atoms at rest. Vzz is the tensor's principal value of largest size. A coupling is the size of eQVzz/h, for the isotope's tabulated quadrupole moment Q (Stone, IAEA, INDC(NDS)-0833, 2021). A site's number counts its element's sites in the structure's order.", "Spin–orbit coupling is left out, which can move the gradients at and beside Tl. In our tests it moved some heavy elements' by next to nothing, and Bi's in Bi₂Se₃ by over half.", "We haven't compared a gradient at Tl1 and Tl2 with measurement, so the known error doesn't cover it.", "The remaining notes are on the crystal's structure and ground state.", "The gap in r²SCAN+rVV10 is typically 20 to 30% too narrow, by our tests."], "caution": "Some of these results are doubtful; see the notes after them.", "values": {"sites": {"Tl1": {"Vzz_1e21_V_per_m2": -8.24, "asymmetry": 0.62}, "Tl2": {"Vzz_1e21_V_per_m2": -11.7, "asymmetry": 0.37}, "Ti": {"Vzz_1e21_V_per_m2": -3.04, "asymmetry": 0.93, "Vzz_axis": "at 43° to its shortest bond (to S)", "isotope": "49Ti", "quadrupole_coupling_size_MHz": 18.2, "highest_NQR_line_MHz": 3.53}, "S1": {"Vzz_1e21_V_per_m2": 23.9, "asymmetry": 0.28, "isotope": "33S", "quadrupole_coupling_size_MHz": 40.2, "highest_NQR_line_MHz": 20.3}, "S2": {"Vzz_1e21_V_per_m2": 22.6, "asymmetry": 0.25, "isotope": "33S", "quadrupole_coupling_size_MHz": 37.9, "highest_NQR_line_MHz": 19.1}, "S3": {"Vzz_1e21_V_per_m2": -2.31, "asymmetry": 0.69, "isotope": "33S", "quadrupole_coupling_size_MHz": 3.88, "highest_NQR_line_MHz": 2.09}, "S4": {"Vzz_1e21_V_per_m2": 1.79, "asymmetry": 0.93, "isotope": "33S", "quadrupole_coupling_size_MHz": 3.0, "highest_NQR_line_MHz": 1.7}}}, "structure": {"cell": {"a": 6.404, "b": 21.971, "c": 9.49}, "sites": [["Tl", "8c", 0.0649, 0.196, 0.07], ["Tl", "8c", 0.1746, 0.5401, 0.3547], ["Ti", "8c", 0.0274, 0.1294, 0.677], ["S", "8c", 0.0554, 0.1622, 0.427], ["S", "8c", 0.1161, 0.5833, 0.0342], ["S", "8c", 0.1586, 0.5638, 0.6734], ["S", "8c", 0.2366, 0.7026, 0.7765]], "relaxed_in": "r²SCAN+rVV10", "starting_structure": "a calculated one from the Materials Project"}, "ground_state": {"method": "r²SCAN+rVV10", "program": "dft", "energy_above_hull_meV_per_atom": 0, "magnetic_order": "none"}, "notes_on_the_results": {"notes": ["Where the asymmetry is near 1, Vzz's sign and axis say little."]}, "run_times": {"this_property": ["r²SCAN+rVV10 single point with electric field gradients (56 atoms, 32 k-points): 58 s on 16 vCPUs (Intel Xeon)."]}}